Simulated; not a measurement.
{"formula": "La5Pt2Sn", "space_group": "I4/mcm", "property": "magnetic ground state among collinear orders", "method": {"name": "r²SCAN", "program": "dft", "known_error": "On metals with no moment on V to Ni or in an f shell in our tests, it told rightly whether a magnet has a net moment or is an antiferromagnet in 4 of 7, gave moments to 7 of 18 that have no magnetic order, and made weak magnets' moments several times too large. Its competing phases and elements may have used any of our builds. Put on one zero, their energies agreed within 0.13 meV per atom in nine of ten, but about one magnetic run in fifty ended in another state."}, "notes": ["The moments are spins alone, and a site's is that within a sphere whose radius is about 0.4 of its atom's shortest bond.", "A label such as La1 counts that element's sites, in the structure's order.", "The values with spin–orbit coupling rest on a further run, with no atom moved and the spins started along c. All the others leave it out.", "The polarisation is averaged over about 0.1 eV."], "caution": "Some of these results are doubtful; see the notes after them.", "values": {"magnetic_order": "ferromagnetic", "kind_of_order_is_decided_in_this_method": true, "net_moment_μB_per_formula_unit": 0.5, "magnetisation_T": 0.024, "site_moments_μB": {"La1": -0.04, "La2": 0.04}, "spin_polarisation_at_fermi_level_percent": 10, "with_spin_orbit": {"net_spin_moment_μB_per_formula_unit": 0.61}, "without_it_on_the_same_k_points": {"net_spin_moment_μB_per_formula_unit": 0.61}, "list_of_orders": [{"order": "parallel spins", "energy_meV_per_magnetic_atom": 0}, {"order": "no moments", "energy_meV_per_magnetic_atom": 7.1}]}, "structure": {"cell": {"a": 8.261, "c": 14.054}, "sites": [["La", "4c", 0, 0, 0], ["La", "16l", 0.1587, 0.6587, 0.1371], ["Pt", "8h", 0.362, 0.862, 0], ["Sn", "4a", 0, 0, 0.25]], "relaxed_in": "r²SCAN", "starting_structure": "a calculated one from the Alexandria database"}, "ground_state": {"method": "r²SCAN", "program": "dft", "energy_above_hull_meV_per_atom": 10}, "notes_on_the_results": {"notes": ["By their coarse meshes of k-points, the list's energies can be several meV off.", "DFT often gives a metal weak moments that the real one lacks, so this one's may not be real.", "This is the lowest state found from eight collinear starts. The list's distances and energies, per La, are from rougher runs with fewer k-points, on the structure relaxed from parallel spins. With the two compared states relaxed and with the full k-points, the best other state lies 4.1 meV per La higher."]}}